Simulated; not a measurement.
{"formula": "RbLiMoO4", "space_group": "Cc", "property": "point defect", "of": {"defect": "O vacancy", "site": ["O", "4a", 0.1152, 0.0594, 0.7783]}, "method": {"name": "r²SCAN supercell at one k-point, searched from several starting structures in PBEsol, corrected for its size, and set against HSE06's band edges", "program": "VASP 6.6.1, with our DFT code for the band edges and the permittivity, and pydefect 0.10.1 for the correction", "known_error": "Seven anion vacancies' levels were 0.6 eV from measured ones on average; formation energies were 0.5 eV off for Schottky and Frenkel pairs, nearly all in halides, and a like calculation of neutral oxygen vacancies was 0.8 eV off."}, "notes": ["Charges from +2 to −2 were calculated, in a supercell of 56 atoms whose images lie 11.2 Å apart. There, at one mean-value k-point, away from Γ, VASP relaxed 15 defect structures with PBEsol, and then, with r²SCAN, the best at each charge that the defect held. A relaxation stops, often at its first step in the second functional, once it is predicted to gain under 4 meV more in the first or 8 meV in the second, and that gain is counted. One that runs out of steps may have up to 50 meV left. The size correction (after Kumagai and Oba) uses a static permittivity of 4.9 to 5.7 by axis. Of the four sites that O has, only three were calculated.", "The remaining notes are on the crystal's structure and ground state.", "In a wide-gap oxide of Ti, V, Nb, Ta, Mo or W, the gap in r²SCAN is typically 0 to 15% below the measured edge of absorption, by our tests."], "caution": "Some of these results are doubtful; see the notes after them.", "structure": {"cell": {"a": 9.717, "b": 5.668, "c": 10.034, "beta": 111.07}, "sites": [["Rb", "4a", 0, 0.2187, 0], ["Li", "4a", 0.1194, 0.2407, 0.3708], ["Mo", "4a", 0.2444, 0.2499, 0.7468], ["O", "4a", 0.1152, 0.0594, 0.7783], ["O", "4a", 0.2022, 0.4546, 0.2739], ["O", "4a", 0.236, 0.2118, 0.5693], ["O", "4a", 0.4243, 0.1851, 0.8661]], "relaxed_in": "r²SCAN", "starting_structure": "a calculated one from the Materials Project"}, "values": {"host_band_gap_eV": 6.14, "stable_charges": [2, 0, -1], "transition_levels": [{"charges": "+2/0", "above_valence_band_eV": 3.15, "below_conduction_band_eV": 2.98}, {"charges": "0/-1", "above_valence_band_eV": 5.89, "below_conduction_band_eV": 0.24}], "formation_energy_with_fermi_level_at_valence_band_top_eV": {"+2": -4.27, "+1": -0.99, "0": 2.04, "-1": 7.94}, "formation_energy_with_fermi_level_in_mid_gap_eV": 1.87, "growth_for_these_energies": {"favours_the_defect": "most", "chemical_potentials_from_elements_at_0_K_eV": {"O": -3.08}, "in_equilibrium_with": ["solid Rb₂MoO₄ from the Materials Project", "solid Li₄MoO₅", "solid Li₅Mo₃O₈ from our own calculations"]}, "opposite_growth": {"chemical_potentials_from_elements_at_0_K_eV": {"O": -1.1}, "in_equilibrium_with": ["O₂ gas at 1000 K and 1 bar"], "adds_to_formation_energy_eV": 1.98}, "unpaired_electrons": {"+2": 0, "0": 0, "-1": 1}, "capture_of_a_carrier": {"charge_before": 1, "captures": "electron", "zero_phonon_line_eV": 3.11, "relaxation_energy_eV": 2.52, "mean_phonon_energy_meV": null, "huang_rhys_factor": null, "classical_barrier_to_nonradiative_capture_eV": null, "emission_peak_if_radiative_eV": null, "emission_width_at_300_K_eV": null}}, "ground_state": {"method": "r²SCAN", "program": "our DFT code", "energy_above_hull_meV_per_atom": 0, "magnetic_order": "none"}, "notes_on_the_results": {"notes": ["Aligned by the mean electrostatic potential, HSE06's valence-band top lies 0.71 eV below r²SCAN's, and its conduction-band bottom 0.38 eV above r²SCAN's, whose gap is 5.04 eV with the supercell's settings. Unless it is said below, a deep level stays put while those edges move, so its depth changes by that edge's shift.", "The level (+2/0) takes more than one electron at once (negative U), and there the charge +1 lies 0.12 eV higher.", "At a charge of +2, one O atom nearby moves 2.8 Å, into the empty site (so that the vacancy is then on that atom's site), and then has 1 Mo at 1.73 Å and 1 Li at 2.08 Å. At a charge of 0, its nearest Mo (at first 1.77 Å away) moves about 0.05 Å outwards, and its nearest Li (at first 1.93 Å away) moves about 0.05 Å inwards. At a charge of −1, with one unpaired electron and 52% of the atoms' spin on one Mo, its nearest Mo (at first 1.77 Å away) moves about 0.05 Å outwards, and its nearest Li (at first 1.93 Å away) moves about 0.1 Å inwards.", "At a charge of +1 the defect can capture an electron from the conduction-band bottom, which frees 3.11 eV. The atoms then rearrange, by 20.1 amu^½ Å in mass-weighted distance, and give 2.52 eV to phonons, so the emission peaks at 0.59 eV. Of that relaxation, 0.35 eV is the correction for the cell's size, mostly for the ions' polarisation beyond it. The motion and its forces are only those within the cell. An atom moves by 1.5 Å or more, so that distance is too long if a like site lies nearer. By the forces that set off that motion, the phonons' mean energy is 25 meV, and so the Huang–Rhys factor is 100. That makes the band 0.59 eV wide at half its height in the cold, and 0.88 eV at 300 K. The two states' parabolas cross 0.03 eV up, which is the classical barrier to capture without light. Any error in HSE06's gap passes into these energies. This capture is at the level (+1/0), 3.03 eV above the valence-band top and 3.11 eV below the conduction-band bottom. That isn't among the levels above, since the state at a charge of +1 misses being stable by 0.12 eV where it comes nearest. In that state, with one unpaired electron and 78% of the atoms' spin on two Mo, one O atom nearby moves 2.9 Å, into the empty site (so that the vacancy is then on that atom's site), and then has 1 Mo at 1.78 Å and 1 Li at 1.93 Å. One pair of parabolas doesn't describe so long a move, so the phonons' energy, the Huang–Rhys factor and the barrier can't be trusted. By these energies so much of what the capture frees goes to phonons that it would hardly give light, so its peak and width are only for information. The electron is taken from its band's edge, though by this method it first traps itself in this crystal, by 1.07 eV, which would lower the zero-phonon line by as much. In our tests in GaN, this method's emission peaks were 0.15 to 0.9 eV too low.", "It didn't settle on every site, so a lower one may have been missed.", "O₂ is taken as no richer than at 1000 K and 1 bar, and all else is at 0 K. With the Fermi level less than 2.13 eV above the valence-band top its energy is below zero, so it would form until it had pushed the Fermi level back.", "The level (0/−1) lies inside r²SCAN's own conduction band, and would leave the gap if it moved with that edge to HSE06's. By this method, the last electron at a charge of −1 is bound hardly more deeply, if at all, than one that traps itself in the perfect crystal, which gains 1.07 eV with its self-interaction avoided. So it may belong or pass to the host, and that charge may not be stable. At a charge of +2 the vacancy has moved from the site that is named to a neighbouring one, which may be of another kind. Only the nearest neighbours are listed, so longer bonds may be left out. In such a compound of Mo, HSE06's gap may be too wide as well as too narrow, and the levels' depths err with it. The edges' error also passes into the formation energies of charged states, and of those with a shallow or localised carrier."]}, "run_times": {"this_property": ["Our DFT code, r²SCAN single point (14 atoms, 32 k-points): 12 s on 4 vCPUs (Intel Xeon).", "Our DFT code, HSE06 single point with band energies (14 atoms, 24 k-points, bands at 2 k-points): 59 s on 16 vCPUs (Intel Xeon).", "Our DFT code, r²SCAN single point with band energies (14 atoms, 75 k-points, bands at 4 k-points): 20 s on 4 vCPUs (Intel Xeon).", "Our DFT code, r²SCAN DFPT Γ-point phonons, permittivity and Born charges with their ground state (14 atoms, 32 k-points, further k-points of its own for the field's response): 32 s on 16 vCPUs (AMD EPYC).", "pydefect, finite-size charge corrections, 15 runs: 2 to 4 s each on 4 vCPUs, summing to 42 s.", "Its runs, timed or not, include those on the perfect crystal, and any on an element, but not those behind its hull of competing phases."]}}